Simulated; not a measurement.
{"formula": "MgMnSe2", "space_group": "R3m", "property": "orbital make-up of the electronic states", "method": {"name": "r²SCAN+rVV10, with Löwdin's projections of the states", "program": "our DFT code", "known_error": "In our tests on 61 crystals, our DFT code and VASP agreed within 0.05 eV on a centre and 1 point on a share nine times in ten, but another choice of orbitals often changes a share by 10 to 60% of itself, and typically moves a centre by 0.1 eV, or by 0.3 for an early metal's d and 0.7 for a metal's p."}, "notes": ["Our DFT code projects the states on free atoms' orbitals, made orthogonal by Löwdin's method, and our own script averages over energy, so counts and shares are approximate.", "A shell's centre is the mean energy of the middle 80% of its filled states, over all its element's atoms, and its marks are the means around their 10% and 90% points. Its count includes its share of the bonds, so a formally empty shell has one too.", "Energies are from the valence-band top, and states are counted down to −12 eV, or −17 for Se 4p. A shell may have gaps between its marks, so its centre is a mean and needn't be a level. Weight in a distant band can pull a mark far out, and the centre too.", "The shares of the highest filled and the lowest empty state are means over any states that are degenerate with them. Those within 0.3 eV can differ, since a flatter band nearby can outweigh that state.", "The rest of the states lies in shells that aren't named, such as most elements' outer s, or in no orbital, as between the atoms. At the lowest empty state it is so large that the named shells are a poor description. Most metals' empty p shells aren't projected on, so their neighbours' counts and shares take in part of that weight.", "These states are calculated without spin–orbit coupling, which would split Se 4p.", "The remaining notes are on the crystal's structure and ground state.", "Without a U, the gap in r²SCAN+rVV10 of a compound with moments on an open d shell can be several times too narrow.", "r²SCAN+rVV10 can choose the wrong magnetic order, or give one to a crystal that really has none."], "caution": "The crystal's structure or ground state is in some doubt; see the notes after the results.", "structure": {"cell": {"a": 4.156, "c": 20.371}, "sites": [["Mg", "3a", 0, 0, 0], ["Mn", "3a", 0, 0, 0.5], ["Se", "3a", 0, 0, 0.1263], ["Se", "3a", 0, 0, 0.6242]], "relaxed_in": "r²SCAN+rVV10", "starting_structure": "a calculated one from the Alexandria database"}, "values": {"filled_shells": {"Mn 3d": {"electrons_per_atom": 5.3, "centre_eV": -2.51, "lower_mark_eV": -3.7, "upper_mark_eV": -0.7}, "Se 4p": {"electrons_per_atom": 5.3, "centre_eV": -2.37, "lower_mark_eV": -3.9, "upper_mark_eV": -0.8}}, "shares_within_0.3_eV_of_the_valence_band_top_percent": {"Se 4p": 63, "Mn 3d": 33, "the rest": 3}, "shares_within_0.3_eV_of_the_conduction_band_bottom_percent": {"Mn 3d": 75, "Se 4p": 3, "the rest": 22}, "shares_of_the_highest_filled_state_percent": {"Se 4p": 64, "Mn 3d": 34, "the rest": 2}, "shares_of_the_lowest_empty_state_percent": {"Mn 3d": 53, "Se 4p": 4, "the rest": 42}}, "ground_state": {"method": "r²SCAN+rVV10", "program": "our DFT code", "energy_above_hull_meV_per_atom": 33, "magnetic_order": "antiferromagnetic"}, "notes_on_the_results": {"notes": ["The remaining notes are on the crystal's structure and ground state.", "A non-collinear magnetic order, of which none was calculated, is likely to be lower.", "In its magnetic order, a distortion strains the crystal by up to 0.4%, which is averaged out in the structure that is given."]}, "run_times": {"this_property": ["Our DFT code, r²SCAN+rVV10 single point with density of states (8 atoms, 196 k-points, 1,568-point k-mesh for the density of states, spin-polarised): 72 s on 16 vCPUs (AMD EPYC)."]}}